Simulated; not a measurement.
{"material": "amorphous SiO₂/largely crystalline HfO₂ with an oxide layer of 50% Ba and 50% Tl, at 10.9×10¹⁴ cations/cm²", "family": "thinner and thicker dipole layers between amorphous silica and largely crystalline hafnia", "design": {"dopant": "Tl", "codopant": "Ba", "share": 50, "cations": 12}, "added_cations_1e14_per_cm2": {"Ba": 5.44, "Tl": 5.44}, "method": "Learned potentials made this structure. NEP89 quenched the two films, and PET-MAD relaxed them, and then, with every mass set to 25 u, melted the middle of the stack at 5000 K, held it at 3200 K for 4.5 ps, cooled it to 1400 K in 9 ps and then to 100 K, and relaxed it. r²SCAN at 500 eV (PAW, Γ point, dipole correction) then relaxed it for up to 12 steps, towards 0.12 eV/Å. Atoms tagged 0 stayed where the potentials put them, and those tagged 2 moved as one body. The undoped stacks' and crystalline oxides' values were calculated beforehand in the DFT code, with the same PAW files. A threshold shift is the vacuum step of a blank, which is the same stack with a layer of HfO₂, less this stack's. The blank's layer has as many cations as this one. What HSE06 adds to the blank is taken from a blank with eight. No cell was tested for whether bonds still join the silica to the hafnia.", "check_against_measurements": "At this dose the method failed its check. With La, Al and Y, mean shifts from the blank were 0.37 V off, where predicting no shift gives 0.29, though the three came out in the measured order. From the stack with no layer, which wasn't the check's zero, they were 0.20 V off. The measured values were interpolated or scaled from other doses, and the other elements and quantities are unchecked at this one. No measured shift was compared for Ba. No measured shift was compared for Tl.", "limits": "There is no silicon channel, gate metal or fixed charge, and the layer was put at the interface by hand. The potentials have no explicit long-range electrostatics. PET-MAD's energies favour large dipoles more than r²SCAN's do, so it probably exaggerates differences between layers. The slab's free faces can set its gap. The melt's height is fixed by an assumed volume for each oxide, which the added thickness mostly repeats.", "note": "This is one small glass. Its step scatters from glass to glass by 0.6 to 1.2 V, depending on the layer, so only the mean of many is a prediction. A state's shares are as the DFT code divides it among the atoms, and another division would give other shares.", "zero_of_the_shifts": "The blank only adds HfO₂ to HfO₂, which should shift nothing, yet its vacuum step lies 0.41 ± 0.05 V from that of the stack with no layer, for an unknown cause. So the zero of these shifts is unsure by about that much, and those from the blank were mostly more negative than the measured ones.", "threshold_shift_of_all_cells_V": {"mean": -1.543, "standard_error": 0.081, "cells": 124, "mean_from_the_stack_with_no_layer": -1.138}, "r2SCAN": {"vacuum_step_hafnia_less_silica_eV": -0.82, "slab_gap_eV": 2.718, "highest_filled_state_shares": {"O": 0.55, "Si": 0.02, "Hf": 0.02, "Ba": 0.01, "Tl": 0.41}, "lowest_empty_state_shares": {"O": 0.27, "Si": 0.0, "Hf": 0.04, "Ba": 0.06, "Tl": 0.62}, "threshold_shift_V": -1.02, "largest_force_left_eV_per_angstrom": 0.086, "dopants": {"Ba": {"effective_coordination_number": 5.91, "oxygen_bond_angstrom": 2.754, "share_of_its_oxygens_on_Si": 0.29, "share_of_its_oxygens_on_Hf": 0.71}, "Tl": {"effective_coordination_number": 3.81, "oxygen_bond_angstrom": 2.58, "share_of_its_oxygens_on_Si": 0.43, "share_of_its_oxygens_on_Hf": 0.57}}, "Si_O_Si_bridges": 45, "oxygens_on_one_Si": 6, "O_O_bonds": 0}, "structure_from_the_learned_potentials": {"cell_angstrom": [10.5, 10.5, 31.0], "elements": "O O O O O Si Si O O O O O O O Si O O Si O O O Si Si Si Si O O Si O O O Si O Si O O O O O O O Si O O O Si O Si O O Si Si O O Si O Si O O Si Si O O O Si O Si O O Si O Si O O O O Hf Hf O Hf Hf O O O O O O O O Hf O O Hf Hf O Hf O Hf Hf O O O Hf O Hf Hf O Hf O Hf O O O O Hf O Hf Hf O Hf O Hf O Hf O O O O O O O O O O O O O O O Hf Hf Hf O O Ba O Tl O Tl Tl Ba Tl O Tl O Ba Tl O O Ba O O O Ba Ba", "tags": "000100001100000111100001011101001111100100100110101111101101001110011110211212212211111222212122211111211222112122121222111211122212112221212112111111111111111111111", "positions_angstrom": [[8.595, 2.858, 5.296], [7.49, 2.323, 7.606], [4.572, 2.184, 7.89], [5.629, 6.171, 11.229], [8.938, 7.068, 8.547], [7.246, 3.088, 6.197], [4.482, 1.883, 6.301], [7.182, 4.684, 6.479], [7.338, 3.621, 11.878], [2.778, 9.872, 10.617], [0.291, 10.341, 7.96], [3.583, 8.041, 5.844], [9.866, 8.601, 6.254], [5.073, 6.066, 6.408], [10.054, 2.414, 5.898], [9.903, 4.143, 11.607], [1.586, 4.713, 12.511], [4.616, 1.687, 9.406], [3.01, 1.093, 12.647], [5.875, 2.416, 5.617], [7.478, 7.368, 6.445], [3.532, 6.531, 6.448], [8.811, 2.454, 8.528], [5.665, 7.801, 11.118], [6.568, 6.095, 6.982], [8.567, 3.72, 9.442], [4.505, 8.073, 9.986], [2.433, 5.583, 13.65], [2.935, 6.519, 7.968], [3.49, 5.043, 10.042], [10.207, 0.818, 5.56], [3.209, 9.513, 6.431], [4.69, 3.898, 12.13], [0.362, 7.726, 13.232], [0.866, 0.999, 11.227], [3.139, 1.901, 10.062], [8.987, 1.153, 9.437], [2.65, 5.409, 5.634], [6.499, 6.269, 8.603], [5.741, 2.362, 10.339], [4.184, 0.282, 6.056], [2.167, 3.931, 6.175], [1.026, 5.489, 9.866], [8.343, 9.506, 8.073], [10.048, 2.59, 7.508], [7.702, 6.796, 9.57], [2.7, 4.621, 14.858], [9.527, 10.202, 8.97], [8.225, 5.841, 10.736], [0.786, 3.398, 5.472], [4.293, 5.3, 11.441], [2.49, 0.895, 11.167], [9.882, 9.509, 10.398], [4.966, 0.096, 9.393], [0.534, 5.296, 11.413], [2.064, 4.099, 7.809], [3.836, 9.427, 9.48], [1.636, 7.01, 14.043], [1.741, 9.798, 5.836], [8.44, 4.27, 10.934], [8.673, 8.107, 7.278], [3.147, 9.31, 8.034], [9.712, 7.995, 14.294], [9.444, 0.314, 12.848], [10.452, 10.244, 11.773], [3.262, 2.797, 5.77], [2.335, 5.307, 8.88], [7.104, 8.074, 10.353], [5.971, 1.741, 13.075], [5.896, 2.824, 11.92], [0.91, 9.111, 12.545], [0.245, 10.005, 6.37], [3.949, 2.728, 25.638], [5.498, 2.676, 17.23], [5.141, 7.816, 19.196], [1.507, 2.727, 25.698], [9.541, 3.478, 16.721], [2.656, 4.477, 25.273], [9.156, 7.976, 23.684], [3.106, 7.77, 18.978], [0.068, 6.226, 24.174], [9.197, 9.732, 25.634], [5.053, 6.272, 21.993], [0.33, 2.972, 21.823], [8.258, 10.108, 20.823], [0.797, 2.574, 16.758], [2.249, 6.582, 20.468], [9.196, 2.731, 25.636], [6.755, 2.729, 25.691], [2.655, 0.976, 25.272], [6.436, 0.979, 23.873], [7.966, 2.412, 20.796], [7.902, 4.478, 25.265], [4.867, 4.341, 21.352], [1.507, 9.725, 25.697], [0.07, 2.728, 24.168], [9.159, 0.985, 23.68], [8.923, 9.964, 18.522], [6.821, 0.963, 21.56], [2.932, 1.487, 18.455], [5.726, 1.113, 19.95], [2.115, 9.268, 18.223], [2.656, 7.975, 25.274], [10.472, 0.994, 19.24], [1.241, 4.74, 21.214], [5.318, 6.229, 24.164], [6.432, 4.479, 23.874], [7.903, 7.978, 25.266], [5.672, 9.785, 22.071], [6.68, 2.51, 18.783], [3.908, 0.979, 23.686], [3.407, 8.842, 20.965], [6.756, 6.229, 25.69], [3.949, 9.731, 25.644], [1.974, 7.936, 21.944], [3.907, 7.983, 23.687], [5.576, 8.012, 21.134], [7.905, 0.979, 25.264], [1.184, 0.978, 23.882], [0.071, 9.726, 24.167], [0.343, 6.438, 22.07], [9.793, 2.626, 20.062], [3.028, 3.894, 20.873], [5.318, 2.728, 24.165], [5.445, 2.593, 22.102], [5.766, 4.214, 19.666], [8.554, 3.431, 18.475], [1.182, 4.479, 23.887], [1.509, 6.226, 25.704], [3.952, 6.229, 25.64], [0.525, 9.321, 21.957], [6.757, 9.729, 25.692], [7.459, 7.42, 21.093], [10.154, 10.123, 16.95], [9.154, 4.485, 23.681], [3.905, 4.483, 23.684], [9.197, 6.228, 25.645], [9.619, 5.324, 16.159], [1.184, 7.973, 23.885], [1.439, 0.62, 17.421], [5.318, 9.73, 24.168], [9.174, 8.418, 21.334], [9.784, 8.234, 19.521], [6.434, 7.98, 23.875], [1.194, 2.309, 14.038], [3.577, 6.174, 12.637], [5.871, 7.872, 16.759], [7.91, 8.632, 17.428], [7.169, 0.058, 11.498], [8.171, 6.064, 14.346], [3.531, 9.44, 13.793], [4.654, 0.42, 17.207], [5.549, 8.651, 12.442], [6.175, 3.5, 15.004], [0.366, 4.311, 19.557], [3.11, 3.982, 17.485], [7.923, 6.223, 18.818], [2.317, 0.412, 15.675], [8.618, 2.571, 15.315], [8.265, 0.025, 15.105], [0.013, 6.711, 12.005], [2.73, 6.508, 17.606], [7.703, 0.92, 18.019], [0.395, 7.495, 16.743], [3.019, 1.037, 20.967]]}, "structure_after_r2SCAN": {"cell_angstrom": [10.5, 10.5, 31.0], "elements": "O O O O O Si Si O O O O O O O Si O O Si O O O Si Si Si Si O O Si O O O Si O Si O O O O O O O Si O O O Si O Si O O Si Si O O Si O Si O O Si Si O O O Si O Si O O Si O Si O O O O Hf Hf O Hf Hf O O O O O O O O Hf O O Hf Hf O Hf O Hf Hf O O O Hf O Hf Hf O Hf O Hf O O O O Hf O Hf Hf O Hf O Hf O Hf O O O O O O O O O O O O O O O Hf Hf Hf O O Ba O Tl O Tl Tl Ba Tl O Tl O Ba Tl O O Ba O O O Ba Ba", "tags": "000100001100000111100001011101001111100100100110101111101101001110011110211212212211111222212122211111211222112122121222111211122212112221212112111111111111111111111", "positions_angstrom": [[8.595, 2.858, 5.296], [7.49, 2.323, 7.606], [4.572, 2.184, 7.89], [5.617, 6.197, 11.25], [8.938, 7.068, 8.547], [7.246, 3.088, 6.197], [4.482, 1.883, 6.301], [7.182, 4.684, 6.479], [7.322, 3.622, 11.854], [2.764, 9.868, 10.607], [0.291, 10.341, 7.96], [3.583, 8.041, 5.844], [9.866, 8.601, 6.254], [5.073, 6.066, 6.408], [10.054, 2.414, 5.898], [9.89, 4.17, 11.582], [1.572, 4.781, 12.427], [4.602, 1.684, 9.402], [2.986, 1.112, 12.612], [5.875, 2.416, 5.617], [7.478, 7.368, 6.445], [3.532, 6.531, 6.448], [8.811, 2.454, 8.528], [5.653, 7.822, 11.117], [6.568, 6.095, 6.982], [8.564, 3.728, 9.429], [4.5, 8.071, 9.975], [2.37, 5.629, 13.606], [2.935, 6.519, 7.968], [3.47, 5.07, 10.056], [10.207, 0.818, 5.56], [3.209, 9.513, 6.431], [4.67, 3.921, 12.119], [0.286, 7.761, 13.158], [0.848, 1.007, 11.167], [3.116, 1.892, 10.024], [8.983, 1.152, 9.433], [2.65, 5.409, 5.634], [6.499, 6.269, 8.603], [5.714, 2.374, 10.338], [4.184, 0.282, 6.056], [2.167, 3.931, 6.175], [0.996, 5.507, 9.807], [8.343, 9.506, 8.073], [10.048, 2.59, 7.508], [7.694, 6.811, 9.568], [2.607, 4.635, 14.791], [9.527, 10.202, 8.97], [8.197, 5.846, 10.73], [0.786, 3.398, 5.472], [4.275, 5.334, 11.454], [2.471, 0.896, 11.139], [9.869, 9.496, 10.384], [4.963, 0.095, 9.396], [0.499, 5.341, 11.352], [2.064, 4.099, 7.809], [3.831, 9.428, 9.479], [1.545, 7.037, 13.977], [1.741, 9.798, 5.836], [8.423, 4.276, 10.92], [8.673, 8.107, 7.278], [3.147, 9.31, 8.034], [9.593, 8.045, 14.156], [9.392, 0.378, 12.764], [10.424, 10.274, 11.738], [3.262, 2.797, 5.77], [2.335, 5.307, 8.88], [7.093, 8.089, 10.349], [5.943, 1.77, 13.074], [5.87, 2.846, 11.915], [0.875, 9.151, 12.515], [0.245, 10.005, 6.37], [3.641, 2.784, 25.403], [5.221, 2.627, 17.001], [4.874, 7.834, 18.984], [1.2, 2.783, 25.463], [9.337, 3.547, 16.548], [2.349, 4.532, 25.038], [8.849, 8.032, 23.449], [2.837, 7.812, 18.764], [-0.24, 6.282, 23.939], [8.89, 9.787, 25.399], [4.761, 6.304, 21.753], [0.032, 3.026, 21.599], [7.948, 10.126, 20.603], [0.593, 2.627, 16.588], [1.94, 6.63, 20.236], [8.889, 2.787, 25.401], [6.448, 2.784, 25.456], [2.348, 1.032, 25.036], [6.129, 1.035, 23.638], [7.652, 2.43, 20.577], [7.595, 4.534, 25.03], [4.546, 4.38, 21.106], [1.199, 9.781, 25.462], [-0.238, 2.784, 23.933], [8.852, 1.041, 23.445], [8.661, 9.993, 18.354], [6.485, 0.998, 21.336], [2.687, 1.498, 18.284], [5.414, 1.132, 19.72], [1.82, 9.315, 18.068], [2.348, 8.031, 25.039], [10.203, 1.059, 19.066], [0.919, 4.805, 20.972], [5.01, 6.285, 23.929], [6.124, 4.535, 23.639], [7.596, 8.033, 25.031], [5.381, 9.817, 21.85], [6.393, 2.515, 18.565], [3.601, 1.035, 23.451], [3.12, 8.88, 20.753], [6.448, 6.285, 25.454], [3.642, 9.787, 25.408], [1.666, 7.996, 21.71], [3.6, 8.038, 23.452], [5.296, 8.044, 20.907], [7.598, 1.035, 25.028], [0.877, 1.033, 23.647], [-0.236, 9.782, 23.932], [0.027, 6.498, 21.839], [9.474, 2.672, 19.86], [2.703, 3.952, 20.625], [5.011, 2.784, 23.93], [5.13, 2.647, 21.864], [5.435, 4.23, 19.414], [8.252, 3.448, 18.248], [0.875, 4.535, 23.652], [1.201, 6.282, 25.469], [3.644, 6.285, 25.405], [0.222, 9.386, 21.738], [6.449, 9.785, 25.457], [7.169, 7.431, 20.881], [9.901, 10.172, 16.79], [8.846, 4.54, 23.446], [3.597, 4.538, 23.449], [8.89, 6.284, 25.41], [9.355, 5.376, 15.948], [0.877, 8.029, 23.65], [1.179, 0.663, 17.236], [5.01, 9.785, 23.933], [8.866, 8.444, 21.132], [9.512, 8.247, 19.336], [6.126, 8.035, 23.64], [1.099, 2.35, 13.921], [3.566, 6.214, 12.65], [5.696, 7.818, 16.543], [7.682, 8.661, 17.242], [7.141, 0.096, 11.453], [7.95, 6.188, 14.084], [3.403, 9.42, 13.768], [4.398, 0.38, 17.085], [5.517, 8.706, 12.417], [6.036, 3.609, 14.94], [0.022, 4.378, 19.336], [2.906, 4.019, 17.375], [7.68, 6.21, 18.636], [2.073, 0.421, 15.51], [8.434, 2.608, 15.17], [8.053, 0.089, 14.968], [-0.028, 6.764, 11.907], [2.464, 6.565, 17.391], [7.422, 0.918, 17.827], [0.094, 7.525, 16.637], [2.619, 1.078, 20.768]]}, "run_times": ["melt and quench of 2 cells with the learned potential PET-MAD, 64 runs (165 atoms): 3,746 to 5,618 s each on 4 vCPUs (AMD EPYC).", "r²SCAN relaxation, 124 runs (165 atoms): 135 to 843 s each on 16 vCPUs (AMD EPYC, Intel Xeon).", "HSE06 single point, 4 runs (165 atoms): 507 to 550 s each on 16 vCPUs (AMD EPYC)."]}